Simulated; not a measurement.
{"formula": "ThTl3", "space_group": "Pm-3m", "property": "optical response and colour of a metal", "method": {"name": "r²SCAN", "program": "dft", "known_error": "In our tests on 21 metals, its reflectance near 633 nm missed the measured one by 4 percentage points in the median, but by 19 to 28 in copper, TiN and AuAl₂, and in an earlier test by 38 in VN."}, "notes": ["The spectrum is that of independent particles, without local fields or spin–orbit coupling. The free electrons' damping isn't calculated, but taken as 0.1 eV. The transitions between bands are smeared by 0.1 eV, and their lifetimes, which would smooth peaks and dips, are left out.", "A reflectance is a flat surface's at normal incidence, and the colour is that of its mirror reflection in daylight. They and ε are means over polarisations. The film is free-standing and has that mean ε, and the sunlight is AM1.5G. The sphere is far smaller than the wavelength, and a value for a range is a mean over photon energy.", "The lowest plasmon is taken as the first energy at which ε₁ rises through zero with an ε₂ under 2, or under 5 if that zero is sharp. The strongest peak of energy loss can lie far higher. Over 8 eV ε₁ often grazes zero, so the plasmon can be many eV wide, and another zero could have counted. Its energy hasn't been tested against measurement."], "values": {"unscreened_plasma_energy_of_free_electrons_eV": 6.47, "lowest_plasmon_eV": 11.1, "interband_onset_eV": null, "reflectance_percent": {"450 nm": 54, "550 nm": 70, "633 nm": 72, "650 nm": 73}, "permittivity_at_633_nm": {"ε1": -15, "ε2": 18}, "interband_ε2": {"0.5 eV": 58, "0.75 eV": 45, "1 eV": 38, "1.25 eV": 33, "1.5 eV": 31, "2 eV": 16, "3 eV": 10, "5 eV": 7.6}, "plasmonic_quality_−ε1/ε2_at_633_nm": 0.87, "colour_CIELAB": {"L*": 86, "a*": -3, "b*": 12, "C*": 12}, "sunlight_absorbed_by_an_opaque_piece_percent": 29, "daylight_through_a_10_nm_film_percent": 27, "absorption_of_a_small_sphere_in_water_um2_per_um3": {"400 to 700 nm": 19, "700 to 1350 nm": 3.5}, "mean_interband_ε2_from_800_to_2500_nm": 39}, "structure": {"cell": {"a": 4.805}, "sites": [["Th", "1a", 0, 0, 0], ["Tl", "3c", 0, 0.5, 0.5]], "relaxed_in": "r²SCAN", "starting_structure": "a calculated one from the Materials Project"}, "ground_state": {"method": "r²SCAN", "program": "dft", "energy_above_hull_meV_per_atom": 0, "magnetic_order": "none"}, "notes_on_the_results": {"notes": ["With the transitions between bands, the lowest plasmon lies at 11.10 eV, where the mean ε₁ rises through zero and ε₂, with the free electrons' part, is 0.47.", "The mean ε₂ of the transitions between bands is already over 1 at 0.3 eV, the lowest energy that is looked at, so no onset is given. A clear window, in which it stays under 1 just above the plasmon, is looked for only where the plasmon lies under 5 eV.", "The absorption of a small sphere of it in water has no strong, clear peak between 0.5 and 5 eV, but rises to 67 μm² per μm³ by 5 eV. The sphere's plasmon needs ε₁ near −3.5 and a small ε₂."]}, "run_times": {"this_property": ["r²SCAN single point with independent-particle optics (4 atoms, 9×9×9 k-mesh, 43 empty bands): 1.7 min on 4 vCPUs (AMD EPYC)."]}}